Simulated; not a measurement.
{"formula": "Rh2PdPt3", "space_group": "P4/mmm", "property": "magnetic ordering temperature, exchange couplings and magnons", "method": {"name": "r²SCAN linear response, with a classical Monte Carlo", "program": "The DFT code and UppASD 6.0.2"}, "notes": ["The spins are turned slightly, with all the electrons free to relax, and the energy is mapped on E = −Σ J e·e over pairs of unit vectors, so a positive J favours parallel spins.", "The model leaves out anisotropy, which can hold a collinear order against a small gain.", "The Curie–Weiss temperature is much rougher than an ordering temperature, and can have the wrong sign where couplings compete.", "A coupling's neighbours are the number of such pairs that an atom of its first site has, on average.", "An element's sites are numbered as they come in the structure.", "The values leave out spin–orbit coupling.", "The remaining notes are on the crystal's structure and ground state.", "The magnetic orders were compared without spin–orbit coupling, which is strong on Rh, and can change which is lowest.", "r²SCAN can give a metal moments that are too large, or that the real one lacks, and can choose the wrong order."], "caution": "Some of these results are doubtful; see the notes after them.", "values": {"neel_temperature_K": null, "mean_field_temperature_K": null, "curie_weiss_temperature_K": 285, "model_keeps_the_order": false, "magnon_bandwidth_meV": null, "mean_spins_with_what_they_induce_μB": {"Rh": 0.96, "Pt2": 0.4}, "chief_couplings": [{"pair": "Rh–Pt2", "distance_Å": 2.73, "neighbours": 4, "spins": "parallel", "J_meV": 9.3}, {"pair": "Rh–Pt2", "distance_Å": 4.74, "neighbours": 8, "spins": "parallel", "J_meV": 1.5}, {"pair": "Rh–Rh", "distance_Å": 2.74, "neighbours": 4, "spins": "parallel", "J_meV": 13.7}, {"pair": "Rh–Rh", "distance_Å": 3.88, "neighbours": 1, "spins": "opposed", "J_meV": -0.8}, {"pair": "Rh–Rh", "distance_Å": 3.88, "neighbours": 4, "spins": "parallel", "J_meV": 0.4}, {"pair": "Rh–Rh", "distance_Å": 4.75, "neighbours": 4, "spins": "opposed", "J_meV": 5.8}, {"pair": "Rh–Rh", "distance_Å": 5.48, "neighbours": 4, "spins": "opposed", "J_meV": -5.1}, {"pair": "Rh–Rh", "distance_Å": 5.48, "neighbours": 4, "spins": "parallel", "J_meV": -3.7}, {"pair": "Rh–Rh", "distance_Å": 8.23, "neighbours": 4, "spins": "parallel", "J_meV": -2.1}, {"pair": "Pt2–Pt2", "distance_Å": 2.74, "neighbours": 4, "spins": "parallel", "J_meV": 3.9}, {"pair": "Pt2–Pt2", "distance_Å": 3.88, "neighbours": 4, "spins": "parallel", "J_meV": -0.35}, {"pair": "Pt2–Pt2", "distance_Å": 4.04, "neighbours": 1, "spins": "opposed", "J_meV": 1.2}]}, "structure": {"cell": {"a": 2.744, "c": 11.75}, "sites": [["Rh", "2g", 0, 0, 0.3352], ["Pd", "1a", 0, 0, 0], ["Pt", "1d", 0.5, 0.5, 0.5], ["Pt", "2h", 0.5, 0.5, 0.1719]], "relaxed_in": "r²SCAN", "starting_structure": "a calculated one from the Alexandria database"}, "ground_state": {"method": "r²SCAN", "program": "dft", "energy_above_hull_meV_per_atom": 2, "magnetic_order": "antiferromagnetic", "kind_of_order_is_decided_in_this_method": false}, "notes_on_the_results": {"notes": ["In this calculation it is a metal.", "All of one atom's couplings add up to: Rh +94.1, Pt2 +57.3 meV. In such a sum each counts as positive where it favours this order. The model fades them out between 12 and 24 Å, and each sum is of the faded ones, though the chief couplings are given whole. In the model, parallel spins lie 0.88 meV per spin below this order, with the structure held.", "Cooled in UppASD, the model ends in another collinear order, 6.5 meV per spin below this order. That gain is 14.7% of the cooled state's energy. In that state the Pt2–Pt2 pairs at 4.88 Å that are opposed in this order have a mean cosine of +1.00, and the Rh–Pt2 pairs at 8.33 Å that are opposed in this order have a mean cosine of +1.00.", "In a classical Monte Carlo (UppASD) the cooled state orders at 266 K, against 347 K in mean field. Since that state isn't the collinear order that was calculated, neither of its temperatures is given as a value. Couplings from small turns may not hold so far from the calculated order, so they suggest only that turning some spins would lower it. Moments this small change their size as they turn, which the model leaves out, so the temperatures may be wrong by a factor of two or more.", "The response is on a k-mesh of 972 points, with a smearing of 0.1 eV.", "A metal's distant couplings converge slowly. In our test on 142 metals of up to 16 atoms, by the force theorem, a k-mesh 1.5 times as fine, with the couplings faded out by 36 Å, changed the mean-field temperature by a median 1%. It changed those stiffnesses and magnon speeds that we would give as values by a median 3%, and one in ten by over 14%, and it reversed the order's stability against small turns in 9 of the metals.", "The remaining notes are on the crystal's structure and ground state.", "The magnetic order is undecided, since the lowest states are too close to rank with confidence."]}, "run_times": {"this_property": ["r²SCAN single point (6 atoms, 196 k-points, spin-polarised, light settings): 13 s on 4 vCPUs (AMD EPYC).", "r²SCAN single point with exchange couplings (6 atoms, 972 k-points, spin-polarised): 9.8 min on 8 vCPUs (Intel Xeon).", "UppASD, classical Heisenberg Monte Carlo temperature scan with the model's ground state (4 spins and 5,264 couplings per cell, supercells of some thousands of spins): 17 min on 4 vCPUs (AMD EPYC).", "Together these used 2.4 vCPU-hours."]}}